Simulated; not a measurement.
{"formula": "BaCaGe2", "space_group": "Pnma", "property": "electric field gradients and quadrupole couplings", "method": {"name": "r²SCAN", "program": "dft", "known_error": "In our tests on 74 crystals, 83 quadrupole couplings of various elements lay typically 10% from the measured ones, and within 25% four times in five, though small ones can be far off."}, "notes": ["The gradients are for atoms at rest. Vzz is the tensor's principal value of largest size. A coupling is the size of eQVzz/h, for the isotope's tabulated quadrupole moment Q (Stone, IAEA, INDC(NDS)-0833, 2021). A site's number counts its element's sites in the structure's order."], "caution": "Some of these results are doubtful; see the notes after them.", "values": {"sites": {"Ba": {"Vzz_1e21_V_per_m2": -5.61, "asymmetry": 0.34, "Vzz_axis": "along b", "isotope": "137Ba", "quadrupole_coupling_size_MHz": 32.0, "highest_NQR_line_MHz": 16.3}, "Ca": {"Vzz_1e21_V_per_m2": -1.68, "asymmetry": 0.65, "isotope": "43Ca", "quadrupole_coupling_size_MHz": 1.66, "highest_NQR_line_MHz": 0.34}, "Ge1": {"Vzz_1e21_V_per_m2": -11.9, "asymmetry": 0.95, "isotope": "73Ge", "quadrupole_coupling_size_MHz": 56.3, "highest_NQR_line_MHz": 8.65}, "Ge2": {"Vzz_1e21_V_per_m2": -7.8, "asymmetry": 0.9, "isotope": "73Ge", "quadrupole_coupling_size_MHz": 37.0, "highest_NQR_line_MHz": 5.74}}}, "structure": {"cell": {"a": 9.179, "b": 4.185, "c": 12.158}, "sites": [["Ba", "4c", 0.1173, 0.25, 0.1277], ["Ca", "4c", 0.0072, 0.25, 0.6211], ["Ge", "4c", 0.1837, 0.25, 0.8242], ["Ge", "4c", 0.2229, 0.25, 0.4289]], "relaxed_in": "r²SCAN", "starting_structure": "a calculated one from the Alexandria database"}, "ground_state": {"method": "r²SCAN", "program": "dft", "energy_above_hull_meV_per_atom": 46, "magnetic_order": "none"}, "notes_on_the_results": {"notes": ["At Ca, Ge1 and Ge2, a coarser mesh of k-points may change the gradient by up to a quarter, or by 0.04 × 10²¹ V/m² where it is small.", "Where the asymmetry is near 1, Vzz's sign and axis say little."]}, "run_times": {"this_property": ["r²SCAN single point with electric field gradients, 2 runs (16 atoms): 11 s (192 k-points) and 34 s (400 k-points) on 16 vCPUs."]}}